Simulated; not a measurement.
{"formula": "BaZnO2", "space_group": "Pna2_1", "property": "elastic stiffness", "method": {"name": "r²SCAN, from the stresses under small strains with the atoms relaxed, at 0 K", "program": "dft", "known_error": "In our tests of r²SCAN on semiconductors and insulators without moments, the bulk modulus was typically 6% from the measured one (167 crystals), and the shear modulus 4%, mostly too high (57)."}, "notes": ["The remaining notes are on the crystal's structure and ground state.", "The gap in r²SCAN is typically 20 to 30% too narrow, by our tests."], "caution": "Some of these results are doubtful; see the notes after them.", "values": {"bulk_modulus_GPa": null, "shear_modulus_GPa": null, "young_modulus_GPa": null, "poisson_ratio": null, "elastically_stable": null, "elastic_constants_GPa": null, "density_g_per_cm3": 5.71}, "structure": {"cell": {"a": 6.34, "b": 7.34, "c": 5.863}, "sites": [["Ba", "4a", 0.1419, 0.1114, 0], ["Zn", "4a", 0.0762, 0.633, 0.0057], ["O", "4a", 0.0027, 0.4168, 0.8245], ["O", "4a", 0.1166, 0.1587, 0.4446]], "relaxed_in": "r²SCAN", "starting_structure": "a calculated one from the Alexandria database"}, "ground_state": {"method": "r²SCAN", "program": "dft", "energy_above_hull_meV_per_atom": 79, "magnetic_order": "none"}, "notes_on_the_results": {"notes": ["A strain of about 1% moves atoms by up to 0.36 Å, too far for the stresses to be taken as linear in it, so there are no reliable elastic constants. The crystal is very soft along that motion, or unstable. Atoms of the site O1, counting that element's sites in the structure's order, move furthest, one of them roughly along [01−1], under the strain ε₃ = −1%, ε₆ = +1.5% (x along a and y in the plane of a and b).", "A linear fit to the stresses all the same gives, in GPa, C₁₁ = 103, C₁₂ = 75.1, C₁₃ = 55.7, C₂₂ = 94.5, C₂₃ = 65.8, C₃₃ = 126, C₄₄ = 23.4, C₅₅ = 19.1, C₆₆ = −30.3 (atoms relaxed under strains of about 1%, x along a and y in the plane of a and b). By those the crystal would be mechanically unstable, but such a fit can't show that it is. These numbers may be far off, and don't count as results.", "The remaining notes are on the crystal's structure and ground state.", "The crystal lies 79 meV per atom above another structure of this formula, a measured one (COD 1540010) in space group P3_121."]}, "run_times": {"this_property": ["r²SCAN relaxation in a fixed cell for the elastic constants, 6 runs (16 atoms, 72 k-points): from 20 s (4 steps) to 28 s (7 steps) on 16 vCPUs (AMD EPYC), summing to 2.3 min."]}}